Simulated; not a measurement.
{"formula": "Na3LiTeO5", "space_group": "P-1", "property": "orbital make-up of the electronic states", "method": {"name": "r²SCAN, with Löwdin's projections of the states", "program": "our DFT code", "known_error": "In our tests on 61 crystals, our DFT code and VASP agreed within 0.05 eV on a centre and 1 point on a share nine times in ten, but another choice of orbitals often changes a share by 10 to 60% of itself, and typically moves a centre by 0.1 eV, or by 0.3 for an early metal's d and 0.7 for a metal's p."}, "notes": ["Our DFT code projects the states on free atoms' orbitals, made orthogonal by Löwdin's method, and our own script averages over energy, so counts and shares are approximate.", "A shell's centre is the mean energy of the middle 80% of its filled states, over all its element's atoms, and its marks are the means around their 10% and 90% points. Its count includes its share of the bonds, so a formally empty shell has one too.", "What a shell has below the lowest energy that is counted, as in the 2s bands of N, O and F, is left out, so its count can be short.", "Energies are from the valence-band top, and states are counted down to −12 eV, or −17 for Te 5s. A shell may have gaps between its marks, so its centre is a mean and needn't be a level. Weight in a distant band can pull a mark far out, and the centre too.", "The shares of the highest filled and the lowest empty state are means over any states that are degenerate with them. Those within 0.3 eV can differ, since a flatter band nearby can outweigh that state.", "These states are calculated without spin–orbit coupling, which would split Te 5p.", "The remaining notes are on the crystal's structure and ground state.", "The gap in r²SCAN is typically 20 to 30% too narrow, by our tests."], "caution": "Some of these results are doubtful; see the notes after them.", "values": {"filled_shells": {"Te 5s": {"electrons_per_atom": 0.7, "centre_eV": -8.74, "lower_mark_eV": -9.3, "upper_mark_eV": -8.1}, "Te 5p": {"electrons_per_atom": 1.3, "centre_eV": -4.67, "lower_mark_eV": -5.5, "upper_mark_eV": -3.5}, "O 2p": {"electrons_per_atom": 5.2, "centre_eV": -1.72, "lower_mark_eV": -4.8, "upper_mark_eV": -0.3}}, "shares_within_0.3_eV_of_the_valence_band_top_percent": {"O 2p": 98, "the rest": 2}, "shares_within_0.3_eV_of_the_conduction_band_bottom_percent": {"O 2p": 32, "Te 5s": 17, "Te 5p": 1, "the rest": 50}, "shares_of_the_highest_filled_state_percent": {"O 2p": 99, "the rest": 1}, "shares_of_the_lowest_empty_state_percent": {"O 2p": 28, "Te 5s": 16, "Te 5p": 1, "the rest": 56}}, "structure": {"cell": {"a": 5.651, "b": 6.022, "c": 7.687, "alpha": 76.41, "beta": 70.7, "gamma": 73.53}, "sites": [["Na", "2i", 0.0215, 0.2417, 0.4888], ["Na", "2i", 0.1878, 0.0529, 0.1101], ["Na", "2i", 0.2023, 0.5605, 0.0821], ["Li", "2i", 0.3741, 0.8696, 0.6565], ["Te", "2i", 0.3964, 0.3427, 0.6979], ["O", "2i", 0.1424, 0.1616, 0.7713], ["O", "2i", 0.1479, 0.6218, 0.7696], ["O", "2i", 0.3477, 0.4451, 0.4326], ["O", "2i", 0.348, 0.9213, 0.3951], ["O", "2i", 0.4843, 0.276, 0.922]], "relaxed_in": "r²SCAN", "starting_structure": "a calculated one from the Open Quantum Materials Database"}, "ground_state": {"method": "r²SCAN", "program": "our DFT code", "energy_above_hull_meV_per_atom": 0, "magnetic_order": "none"}, "notes_on_the_results": {"notes": ["The rest of the states lies in shells that aren't named, such as most elements' outer s, or in no orbital, as between the atoms. At the conduction-band bottom it is so large that the named shells are a poor description. Most metals' empty p shells aren't projected on, so their neighbours' counts and shares take in part of that weight."]}, "run_times": {"this_property": ["Our DFT code, r²SCAN single point with density of states (20 atoms, 100 k-points, 880-point k-mesh for the density of states): 52 s on 16 vCPUs (Intel Xeon)."]}}